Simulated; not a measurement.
{"formula": "ScGaAl", "space_group": "P-6m2", "property": "electric field gradients and quadrupole couplings", "method": {"name": "r²SCAN", "program": "dft", "known_error": "In our tests on 74 crystals, 83 quadrupole couplings of various elements lay typically 10% from the measured ones, and within 25% four times in five, though small ones can be far off."}, "notes": ["The gradients are for atoms at rest. Vzz is the tensor's principal value of largest size. A coupling is the size of eQVzz/h, for the isotope's tabulated quadrupole moment Q (Stone, IAEA, INDC(NDS)-0833, 2021)."], "caution": "Some of these results are doubtful; see the notes after them.", "values": {"sites": {"Sc": {"Vzz_1e21_V_per_m2": -2.57, "asymmetry": 0.0, "isotope": "45Sc", "quadrupole_coupling_size_MHz": 13.7, "highest_NQR_line_MHz": 2.93}, "Ga": {"Vzz_1e21_V_per_m2": 6.73, "asymmetry": 0.0, "isotope": "69Ga", "quadrupole_coupling_size_MHz": 27.8, "highest_NQR_line_MHz": 13.9}, "Al": {"Vzz_1e21_V_per_m2": 1.12, "asymmetry": 0.0, "Vzz_axis": "along c", "isotope": "27Al", "quadrupole_coupling_size_MHz": 3.98, "highest_NQR_line_MHz": 1.19}}}, "structure": {"cell": {"a": 4.347, "c": 3.25}, "sites": [["Sc", "1a", 0, 0, 0], ["Ga", "1d", "1/3", "2/3", 0.5], ["Al", "1f", "2/3", "1/3", 0.5]], "relaxed_in": "r²SCAN", "starting_structure": "a calculated one from the Alexandria database"}, "ground_state": {"method": "r²SCAN", "program": "dft", "energy_above_hull_meV_per_atom": 15, "magnetic_order": "none"}, "notes_on_the_results": {"notes": ["By Löwdin's projections, Al's p orbital along the axis of Vzz holds 0.79 electrons, and the two across it 0.76 each on average. These counts move charge from anions to cations, so they compare only between sites with like neighbours, and to about 0.03 electron. In our tests an imbalance of under 0.2 electron followed the gradient poorly.", "At Sc and Ga, a coarser mesh of k-points may change the gradient by up to a quarter, or by 0.04 × 10²¹ V/m² where it is small.", "The remaining notes are on the crystal's structure and ground state.", "Another structure of this formula, one from Alexandria in space group Pnma, lies 11 meV per atom below the crystal."]}, "run_times": {"this_property": ["r²SCAN single point with electric field gradients (3 atoms, 22,984 k-points): 13 s on 16 vCPUs (AMD EPYC).", "r²SCAN single point with electric field gradients (3 atoms, 9,025 k-points): 18 s on 4 vCPUs (AMD EPYC).", "r²SCAN single point (3 atoms, 4,725 k-points): 17 s on 4 vCPUs (AMD EPYC).", "Together these used 5.8 vCPU-minutes."]}}